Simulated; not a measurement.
{"formula": "Cu2Al2Te3S", "space_group": "C2", "property": "self-trapping of a carrier as a small polaron", "of": {"carrier": "hole"}, "method": {"name": "r²SCAN+rVV10 supercell at one k-point, searched from several distortions in PBEsol, with the carrier's self-interaction avoided by taking its energy from an orbital of the distorted, neutral cell and its forces from a run with a twentieth of it", "program": "VASP 6.6.1, with our DFT code for the permittivities", "known_error": "In 34 cases in oxides and halides, of which only three were free holes, it agreed with measurement on whether a carrier traps itself."}, "notes": ["A starting distortion around a single atom was calculated for Cu, Te and S, and for no other element.", "Only a few of the crystal's bonds and sites were distorted, so a trap elsewhere isn't ruled out.", "The values leave out spin–orbit coupling.", "The remaining notes are on the crystal's structure and ground state.", "r²SCAN+rVV10 puts Cu's and Ag's filled d levels too high, so such a compound's gap is typically 0.6 to 1.1 eV too narrow, and can close."], "values": {"trapping_energy_eV": 0.0}, "structure": {"cell": {"a": 12.879, "b": 5.823, "c": 5.836, "beta": 116.21}, "sites": [["Cu", "4c", 0.1137, 0, 0.8369], ["Al", "4c", 0.1178, 0.4522, 0.387], ["Te", "2a", 0, 0.7277, 0], ["Te", "4c", 0.2496, 0.7212, 0.7611], ["S", "2b", 0, 0.229, 0.5]], "relaxed_in": "r²SCAN+rVV10", "starting_structure": "a calculated one from the Open Quantum Materials Database"}, "ground_state": {"method": "r²SCAN+rVV10", "program": "our DFT code", "energy_above_hull_meV_per_atom": 33, "magnetic_order": "none"}, "notes_on_the_results": {"notes": ["The supercell has 48 atoms, and its images lie 10.9 Å apart. In that cell, at one mean-value k-point, away from Γ, VASP relaxed seven starting distortions with PBEsol, in which none bound the hole, and then the likeliest of them with r²SCAN+rVV10. In r²SCAN+rVV10, at that k-point, the undistorted cell's highest filled orbital is 53% on Cu, 38% on Te and 8% on S, counting only what lies within spheres about the atoms.", "No self-trapped hole was found. From the likeliest starting structure it spread too far to count as localised in both functionals, even when the forces that it exerts on the atoms were artificially increased. So the trapping energy is given as 0. A large polaron, wider than the cell, isn't ruled out."]}, "run_times": {"this_property": ["Our DFT code, r²SCAN single point, 2 runs (8 atoms): 8 s (48 k-points) and 55 s (200 k-points) on 4 vCPUs.", "Our DFT code, r²SCAN single point with band energies, 2 runs (8 atoms, 48 k-points): 7 s (bands at 20 k-points) and 31 s (bands at 106 k-points) on 4 vCPUs.", "Our DFT code, r²SCAN DFPT Γ-point phonons, permittivity and Born charges with their ground state (8 atoms, 128 k-points, further k-points of its own for the field's response): 1.9 min on 16 vCPUs (AMD EPYC)."]}}